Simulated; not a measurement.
{"formula": "Mg2GeO4", "space_group": "Pnma", "property": "large polarons", "method": {"name": "r²SCAN, by Fröhlich's model and Feynman's solution of it, from the band masses, the Born charges and the vibrations at Γ", "program": "dft", "known_error": "In our tests on six simple semiconductors and halides, the electrons' coupling lay within 20% of the value that follows from measurements in five (listed by Devreese, arXiv:cond-mat/0004497) and was half of it in CuCl (whose measured phonon we took from memory), and holes, edges of d or f bands and compounds of Pb, Bi or Po weren't tested."}, "notes": ["Masses are in electron masses, at the polar phonons' energy from each band edge, and α is the Fröhlich coupling. The model leaves out short-range forces, which can trap a carrier whatever its α.", "The remaining notes are on the crystal's structure and ground state.", "A real form can lie above another if it is made at high pressure or temperature. DFT can also misrank two forms, as r²SCAN puts rutile above anatase, and hcp Co above bcc.", "The gap in r²SCAN is typically 20 to 30% too narrow, by our tests."], "caution": "Some of these results are doubtful; see the notes after them.", "structure": {"cell": {"a": 10.293, "b": 6.023, "c": 4.913}, "sites": [["Mg", "4a", 0, 0, 0], ["Mg", "4c", 0.2243, 0.25, 0.4928], ["Ge", "4c", 0.4053, 0.25, 0.9356], ["O", "4c", 0.06, 0.25, 0.7292], ["O", "4c", 0.4082, 0.25, 0.2883], ["O", "8d", 0.1647, 0.521, 0.2661]], "relaxed_in": "r²SCAN", "starting_structure": "a calculated one from the Materials Project"}, "values": {"electron_frohlich_coupling": 1.67, "electron_polaron_binding_meV": 136, "electron_polaron_mass_m_e": 0.55, "hole_frohlich_coupling": 4.13, "hole_polaron_binding_meV": 349, "hole_polaron_mass_m_e": 8.5, "mean_longitudinal_polar_phonon_meV": 79}, "ground_state": {"method": "r²SCAN", "program": "dft", "energy_above_hull_meV_per_atom": 18, "magnetic_order": "none"}, "notes_on_the_results": {"notes": ["ε∞ is 3.00 and ε₀ is 7.49, and 1/ε∞ − 1/ε₀, as a mean over directions, is 0.200. The longitudinal polar modes that screen most lie between 62 and 105 meV.", "Electrons, at Γ: the conductivity mass is 0.40, and α uses ⟨√m⟩² = 0.40. Summed over the polar modes, α is 1.67, and with a mean phonon of 79 meV the length √(ħ/2mω) is 10.9 Å. The polaron is bound by 136 meV, and its mass is 0.55.", "Holes, at Γ: the conductivity mass is 2.2, and α uses ⟨√m⟩² = 2.5. Summed over the polar modes, α is 4.13, and with a mean phonon of 80 meV the length √(ħ/2mω) is 4.4 Å. The polaron is bound by 349 meV, and its mass is 8.5. With the band's anisotropy, the coupling is taken to add to the polaron's mass as α = 4.95 would in a round band. By direction and band, the masses run from about 1.6 to 5.2 or more, so one mass stands for them only roughly. So heavy a carrier, with so short a length, may really be a small polaron, which this model doesn't describe.", "The remaining notes are on the crystal's structure and ground state.", "The crystal lies 18 meV per atom above another structure of this formula, a measured one (COD 9010486) in space group Fd-3m."]}, "run_times": {"this_property": ["r²SCAN DFPT Γ-point phonons, permittivity and Born charges with their ground state (28 atoms, 36 k-points, 144-point k-mesh for the field's response in a reduced basis): 5.9 min on 16 vCPUs (AMD EPYC).", "r²SCAN single point with band energies (28 atoms, 36 k-points, bands at 56 k-points): 7 s on 16 vCPUs (AMD EPYC).", "Together these used 96 vCPU-minutes."]}}